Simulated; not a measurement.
{"formula": "Lu", "space_group": "P6_3/mmc", "property": "the elastic constants, and the bulk, shear and Young's moduli", "method": {"name": "small strains, starting from the crystal as relaxed in vdW-DF3-opt2", "program": "VASP 6.6.1", "run_in": "vdW-DF3-opt2", "as_run": ["VASP strained the relaxed crystal, in vdW-DF3-opt2."], "in_general": "The cell is strained slightly along each independent direction, its atoms are relaxed, and the elastic constants are read from the stresses, in the ground state's own method and magnetic order. The moduli are Hill's means for a dense polycrystal at 0 K. They say how a perfect crystal gives at first, and nothing of when it yields or breaks. Our DFT code, VASP or ABINIT gives the forces and stresses, and our own scripts fit the constants to them. Outside our DFT code they also relax the atoms, and they correct VASP's stress for its cutoff."}, "notes": ["VASP strained the relaxed crystal, in vdW-DF3-opt2."], "structure": {"cell": {"a": 3.459, "c": 5.374}, "sites": [["Lu", "2c", "1/3", "2/3", 0.25]], "relaxed_in": "vdW-DF3-opt2", "starting_structure": "a measured one from the Crystallography Open Database"}, "values": {"bulk_modulus_in_GPa": 50, "shear_modulus_in_GPa": 34, "Young's_modulus_in_GPa": 84}, "notes_on_the_results": {"notes": ["Elastic constants in GPa (atoms relaxed under strains of about 2%, x along a and y in the plane of a and b): C₁₁ = 97.3, C₁₂ = 29.2, C₁₃ = 24.5, C₃₃ = 102, C₄₄ = 33.0.", "A polycrystal, by Hill's mean: bulk modulus 50.3 GPa, shear modulus 34.5 GPa, Young's modulus 84.2 GPa, Poisson's ratio 0.22."]}, "run_times": {"this_calculation": ["The learned potential PET-OMat, finite-difference Hessian to precondition DFT's relaxation, 4 runs (2 atoms): 1 to 13 s each on 4 vCPUs (Intel Xeon), summing to 27 s.", "VASP, vdW-DF3-opt2 relaxation in a fixed cell for the elastic constants, 4 runs (2 atoms, 8,640 k-points): from 82 s (1 step) to 19 min (2 steps) on 16 vCPUs, summing to 33 min.", "Together these used 8.9 vCPU-hours."]}}